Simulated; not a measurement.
{"formula": "HfNiPd2", "space_group": "P4/mmm", "property": "electric field gradients and quadrupole couplings", "method": {"name": "r²SCAN", "program": "dft", "known_error": "In our tests on 74 crystals, 83 quadrupole couplings of various elements lay typically 10% from the measured ones, and within 25% four times in five, though small ones can be far off."}, "notes": ["Spin–orbit coupling is left out, which can move the gradients at and beside Hf. In our tests it moved some heavy elements' by next to nothing, and Bi's in Bi₂Se₃ by over half."], "caution": "Some of these results are doubtful; see the notes after them.", "structure": {"cell": {"a": 3.891, "c": 3.907}, "sites": [["Hf", "1a", 0, 0, 0], ["Ni", "1c", 0.5, 0.5, 0], ["Pd", "2e", 0, 0.5, 0.5]], "relaxed_in": "r²SCAN", "starting_structure": "a calculated one from the Alexandria database"}, "values": {"sites": null}, "ground_state": {"method": "r²SCAN", "program": "dft", "energy_above_hull_meV_per_atom": 62, "magnetic_order": "none"}, "notes_on_the_results": {"notes": ["The gradients are for atoms at rest. Vzz is the tensor's principal value of largest size, in 10²¹ V/m², and η its asymmetry. C_Q is the size of eQVzz/h, for ¹⁷⁷Hf, which has spin 7/2 and Q = +3370 mb (Stone, IAEA, INDC(NDS)-0833, 2021). None is given as a value, since a gradient at Hf didn't settle.", "The gradient at Hf didn't settle, since its Vzz of about +0.03 changes by 0.07 on a coarser mesh of k-points.", "Vzz at other sites: Ni −3.99, Pd −8.48.", "At another element's site that isn't called unsure, a coarser mesh of k-points may change the gradient by up to a quarter, or by 0.04 × 10²¹ V/m² where it is small."]}, "run_times": {"this_property": ["r²SCAN single point with electric field gradients (4 atoms, 16,000 k-points): 23 s on 16 vCPUs (AMD EPYC).", "r²SCAN single point with electric field gradients (4 atoms, 6,656 k-points): 32 s on 4 vCPUs (AMD EPYC).", "Together these used 8.3 vCPU-minutes."]}}